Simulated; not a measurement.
{"formula": "K2Mg2Be3F12", "space_group": "P2_13", "property": "refractive index and optical absorption", "method": {"name": "r²SCAN by independent particles, moved to HSE06's gap, without excitons, local fields, phonons or spin–orbit coupling", "program": "dft", "known_error": "In our tests on 54 crystals with direct gaps over 1.2 eV, it missed the refractive index measured below the gap by 3% on average, while Abbe numbers were about a quarter too high, and absorption near the edge was often only half the measured."}, "notes": ["The onsets rest on HSE06's gap, which is too narrow in such halides, and leave out excitons, which lower a real edge and so take back part of that error. In our tests on five, that gap lay from 1.5 eV under the measured edge of absorption to 0.3 above it.", "The remaining notes are on the crystal's structure and ground state.", "The gap of a halide in r²SCAN is typically 25 to 35% too narrow, by our tests."], "structure": {"cell": {"a": 9.854}, "sites": [["K", "4a", 0.0646, 0.0646, 0.0646], ["K", "4a", 0.2965, 0.2965, 0.2965], ["Mg", "4a", 0.5845, 0.5845, 0.5845], ["Mg", "4a", 0.8523, 0.8523, 0.8523], ["Be", "12b", 0.0406, 0.7288, 0.1267], ["F", "12b", 0.0022, 0.5806, 0.1526], ["F", "12b", 0.0176, 0.809, 0.2595], ["F", "12b", 0.0215, 0.9463, 0.7985], ["F", "12b", 0.0766, 0.1886, 0.7397]], "relaxed_in": "r²SCAN", "starting_structure": "a measured one from the Crystallography Open Database"}, "values": {"refractive_index_at_long_wavelengths": 1.35, "electronic_permittivity": 1.83, "refractive_index_at_589_nm": 1.36, "abbe_number": 130, "onset_of_direct_absorption_at_1_per_μm_eV": 9.89, "onset_above_band_gap_eV": 0.42, "onset_of_direct_absorption_at_10_per_μm_eV": 10.46, "direct_absorption_at_589_nm_per_μm": 0, "efficiency_of_an_ideal_solar_cell_0.5_μm_thick_by_direct_absorption_percent": 0.0}, "ground_state": {"method": "r²SCAN", "program": "dft", "energy_above_hull_meV_per_atom": 1, "magnetic_order": "none"}, "notes_on_the_results": {"notes": ["Every transition is moved up by 1.39 eV, which makes the least direct gap 9.48 eV, as in HSE06. That is also its band gap, to within 0.02 eV.", "The transition across r²SCAN's least direct gap, at Γ, is forbidden or nearly so: its Kane energy 2|p|²/m is under 0.01 eV. The first transition at that point whose mean Kane energy is 1 eV or more lies 0.51 eV higher.", "Direct absorption that is under 1 per μm, but can still matter in a thick piece, begins at the least direct gap of 9.48 eV.", "Up to 16 eV, the mean ε₂, smoothed by 0.1 eV, has peaks of 1.2 at 13.3 eV and 1.2 at 14.1 eV."]}, "run_times": {"this_property": ["HSE06 single point with band energies (76 atoms, 2×2×2 k-mesh, bands at 1 k-point): 50 s on 32 vCPUs (Intel Xeon).", "r²SCAN single point with independent-particle optics (76 atoms, 3×3×3 k-mesh, 510 bands, k·p interpolation between the k-points): 43 s on 16 vCPUs (AMD EPYC).", "r²SCAN single point with independent-particle optics (76 atoms, 3×3×3 k-mesh, 1 k-point for the optics, 171 empty bands): 33 s on 16 vCPUs (AMD EPYC).", "Together these used 47 vCPU-minutes."]}}